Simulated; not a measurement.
{"formula": "SnS", "space_group": "Cmc2_1", "property": "band gap", "method": {"name": "HSE06, without phonons or spin–orbit coupling, but for the values that name the coupling", "program": "dft", "known_error": "In our tests on 150 semiconductors to which it gave 1 to 4 eV, HSE06 missed the measured gap by 0.3 eV on average, and was up to about 1 eV too narrow in ionic ones."}, "notes": ["HSE06's band edges were sought on its k-mesh, at points where the ground state's bands lie at or near their edges, and where its own levels pointed to a narrower gap. So a place that symmetry doesn't fix is usually taken from those bands, and is only rough.", "The change that spin–orbit coupling makes to the gap is from HSE06 made self-consistent with it.", "Coordinates of k are in the reciprocal axes of the conventional cell.", "The remaining notes are on the crystal's structure and ground state.", "A real form can lie above another if it is made at high pressure or temperature. DFT can also misrank two forms, as r²SCAN puts rutile above anatase, and hcp Co above bcc."], "structure": {"cell": {"a": 3.977, "b": 11.472, "c": 4.328}, "sites": [["Sn", "4a", 0, 0.1212, 0], ["S", "4a", 0, 0.3451, 0.103]], "relaxed_in": "r²SCAN+rVV10", "starting_structure": "a calculated one from the Alexandria database"}, "values": {"band_gap_eV": 1.4, "gap_type": "indirect", "valence_top_at": "near k = (0, 1, 0.3)", "conduction_bottom_at": "zone-boundary point k = (0, 1, 0)", "least_direct_gap_eV": 1.58, "least_direct_gap_at": "near k = (0, 1, 0.3)", "band_gap_with_spin_orbit_eV": 1.38, "least_direct_gap_with_spin_orbit_eV": 1.55}, "measured": ["Measured on SnS (orthorhombic, Pnma): band gap 1.09 eV (300 K).", "Measured on SnS (Pnma): band gap 1.06 eV (single crystal, XPS and inverse photoemission).", "Measured on SnS (orthorhombic, Pnma): band gap 1.1 eV (approximate).", "Measured on SnS (α, orthorhombic): smallest direct gap 1.3 eV.", "Measured on SnS (alpha-SnS, orthorhombic Pnma): smallest direct gap 1.3 eV (single crystal, 300 K, spectroscopic ellipsometry).", "Measured on SnS (orthorhombic alpha, Pnma): smallest direct gap 1.5 eV."], "ground_state": {"method": "r²SCAN+rVV10", "program": "dft", "energy_above_hull_meV_per_atom": 7, "band_gap_eV": 1.09, "band_gap_with_spin_orbit_eV": 1.08, "magnetic_order": "none"}, "notes_on_the_results": {"notes": ["The remaining notes are on the crystal's structure and ground state.", "The crystal lies 7 meV per atom above another structure of this formula, a measured one (COD 8104281) in space group Pnma."]}, "run_times": {"this_property": ["HSE06 single point with band energies, 2 runs (4 atoms): 7 s (36 k-points, bands at 1 k-point) and 26 s (300 k-points, bands at 10 k-points) on 16 vCPUs (AMD EPYC).", "HSE06+SOC single point with band energies (4 atoms, 36 k-points, bands at 1 k-point): 27 s on 16 vCPUs (AMD EPYC).", "Together these used 16 vCPU-minutes."]}}